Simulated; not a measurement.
{"subject": "A step of wet etching: the Si–N bond of Si(NHSiH₃)₃–NH₂, attacked in water by H₃PO₄ with H₃O⁺, with 3 further water molecules", "context": "The cluster is a free molecule that stands for one site of silicon nitride, with no lattice to hold it. The etchant is met in hot phosphoric acid. Clusters and etchants are crossed systematically, so this needn't be a workable etch, and one step's rate isn't a film's etch rate.", "cluster_smiles": "[SiH3]N[Si:1](N[SiH3])(N[SiH3])[NH2:2]", "etchant_smiles": "[OH:3]P(O)(O)=O.[OH3+]", "numbered_atoms": "1 is the centre, 2 leaves it, and 3 or an atom like it attacks. Protons on N, O, S and halogens are free to move, so the names are of the starting forms.", "total_charge": 1, "method": {"search": "A learned potential (OrbMol-v2), with a correction for the solvent that we fitted to DFT, searched at random for the complexes, intermediates and saddles, with protons passing directly or by way of the other molecules. It kept only paths on which the named etchant breaks the named bond, though a water may bind the centre too, and which leave the cluster's other bonds whole. So an attack by another of the molecules, on another bond or on a capping group may be faster. Most of that search ran on a quicker network that we taught to copy the potential, which then refined the lowest. All structures are closed shells, so no path by way of radicals, or of the solid's own electrons and holes, was searched.", "structures_and_vibrations": "B3LYP-D4 in PySCF, in a C-PCM continuum of water with SMD's radii (but at least 2 Å for metals), then converged the lowest candidates, followed each saddle downhill to both its ends by relaxations in short steps, and gave the vibrations, by differences of its forces. Its basis is def2-SVP on H to F, and def2-TZVP on heavier atoms without the main groups' f functions, with diffuse functions on N, chalcogens and halogens. Every structure, vibration and energy here is from DFT or beyond. ", "energies": "Final energies are single points by PySCF, in the def2-TZVPD basis with density fitting, in SMD's continuum of water at 25 °C, with SMD18's radii for Br and I and at least 2 Å for each metal. Elements past Kr have def2's scalar-relativistic core potentials, and there is no other relativity, no spin–orbit coupling and no counterpoise correction. The second continuum is C-PCM, with 1.2 times the van der Waals radii (1.32 Å for H, and at least 2.4 Å for metals) and no surface tensions. The values in a vacuum are on the same structures. There most ions with two or more negative charges don't bind their last electrons, which only the basis holds in. CCSD(T) is a composite estimate of its basis limit in a vacuum, with ωB97M-V's solvation energy added: Hartree–Fock in quadruple zeta, MP2's correlation extrapolated from triple and quadruple zeta (both by PySCF), and Psi4's DLPNO-CCSD(T) less its local MP2 in triple zeta, with its normal cut-offs, but for a tight one on pairs and looser ones on triples. The bases are jun-cc-pV(n+d)Z for H, B to F and Al to Cl, cc-pwCVnZ for the d block, and aug-cc-pwCVnZ less its highest diffuse shell for the heavier p block, with core potentials from Cu on. The d block's outer cores and the heavier p block's d shells are correlated, and other cores are frozen. On 14 small reactions of ours, the local approximation was 0.014 eV (0.6% of their mean size) from canonical CCSD(T) on average, and at most 0.04 eV (3%), and bound every complex a little too weakly.", "charges_and_bond_orders": "Charges, Wiberg's bond orders (both in intrinsic atomic orbitals) and frontier levels are ωB97M-V's in SMD. Atoms are numbered by their lines in that point's own structure, and angles are in degrees.", "free_energies": "A free energy adds to each method's energy the zero-point and thermal terms of a rigid rotor and harmonic oscillator, with Grimme's free-rotor entropy for soft modes, at 1 mol/L. Each state is the lowest arrangement that was found for it, with no symmetry number or entropy of conformers, so values are for one bond. Changes of conformer and of hydrogen bonds, the moves of protons away from an intermediate's centre or within the reactants' and products' complexes, and a metal's uptake of water are all taken to be fast.", "barriers_and_rates": "The barrier is the largest rise in free energy along the path, from the separate reactants, their complex, or any intermediate that is reached before that rise's top. B3LYP-D4, with estimated thermal terms, judges which minima off the path are so reached. But where such a minimum seemed deep enough to raise the barrier, and its way in lay within about 30 kJ/mol of that top, ωB97M-V at 25 °C settles it for all methods. Every method's barrier is along the path that is lowest by ωB97M-V, which needn't be its own lowest. Rates are Eyring's, with no tunnelling or recrossing. The continuum is that of pure water at 25 °C at every temperature, which is a rough stand-in for a hot or concentrated bath, and its own entropy is counted in the energy. Bringing molecules together costs a gas's entropy here, so a barrier from the separate reactants probably grows too fast with temperature, by roughly 15 kJ/mol in 100 K, and these rates give no reliable activation energy."}, "known_errors": "These calculations missed their check against measurements, in every method. On 31 measured rates of molecules in water, ωB97M-V's barriers are 13 kJ/mol (17%) off on average, which is over a hundredfold in rate. It orders 49 of 53 clearly different pairs of molecules' rates rightly, but its differences are about as far off as the measured ones are large. Against 19 etch rates of Si, Ge and their compounds, each taken as one site's barrier, it's 27 kJ/mol (30%) off, and orders only 16 of 21 clear pairs rightly, so it doesn't predict selectivities. Its 22 activation energies are 30 kJ/mol (51%) too low on average. No molecule tested an oxidation, fluoride's attack on Si, or any bond of Si or Ge but Si–O, and nothing tested HfO₂, ZrO₂, a low-k film or any III–V compound but AlN. For Si–N bonds, ωB97M-V's barriers are 38 kJ/mol (40%) too low on average against six etch rates of silicon nitride, and they wrongly make it faster than silica in dilute HF. In our own tests, three new searches in place of the one, with an earlier and less thorough way of following them up, moved 102 barriers by 4 kJ/mol (6%) on average, 13 of them by over 10, and by at most 26. Converging and vibrating the structures again in a triple-zeta basis on every atom moved 21 smaller cases' barriers by 1.2 kJ/mol (1.4%) on average, and by at most 4. The forces leave out the grid's response. Adding it, on a finer grid, moved 34 structures' free energies by 0.3 kJ/mol on average (0.4% of a typical barrier), and by at most 3.", "separate_reactants": {"about": "The zero of every level is the cluster alone at 1 mol/L, and the etchant together with its waters at 1 mol/L, each in the continuum. That leaves out the coming together of H₃PO₄ and H₃O⁺ from a dilute bath, whose free energy is +10 kJ/mol by ωB97M-V at 1 mol/L, from three waters round each. The etchant's waters are arranged as in a further search, for forms with fewer hydrogen bonds, whose softer vibrations lower the free energy. ", "cluster": {"centre": "Si2", "centre's_charge": 1.76, "centre's_neighbours": [{"atoms": "Si2–N1", "group": "NH₂, which leaves", "length_ang": 1.716, "bond_order": 0.82, "charge": -1.05, "hydrogen_bonds_accepted": 0}, {"atoms": "Si2–N3", "group": "NH(Si)", "length_ang": 1.729, "bond_order": 0.73, "charge": -1.2, "hydrogen_bonds_accepted": 0, "angle_from_the_leaving_atom": 116}, {"atoms": "Si2–N5", "group": "NH(Si)", "length_ang": 1.72, "bond_order": 0.76, "charge": -1.19, "hydrogen_bonds_accepted": 0, "angle_from_the_leaving_atom": 109}, {"atoms": "Si2–N7", "group": "NH(Si)", "length_ang": 1.724, "bond_order": 0.75, "charge": -1.2, "hydrogen_bonds_accepted": 0, "angle_from_the_leaving_atom": 110}], "highest_filled_eV": -9.426, "lowest_empty_eV": 0.859}, "etchant_with_its_waters": {"molecules": "H₄PO₄⁺ + 4 H₂O", "highest_filled_eV": -12.009, "imaginary_modes_counted_as_real_per_cm": ["22i"]}}, "mechanism": "associative: the centre takes a new group, and the bond breaks afterwards", "lowest_path_found": [{"point": "the reactants' complex", "molecules": "Si₄H₁₅N₄⁺ + H₃PO₄ + 4 H₂O", "free_energy_at_25_C_kJ_per_mol": {"PBE0-D3(BJ)": -11.5, "r²SCAN-D4": -8.4}, "energy_without_thermal_terms_by_ωB97M-V_kJ_per_mol": -102.5, "centre": "Si3", "centre's_charge": 1.76, "centre's_neighbours": [{"atoms": "Si3–N8", "group": "NH₃, which leaves", "length_ang": 1.867, "bond_order": 0.55, "charge": -0.77, "hydrogen_bonds_accepted": 0}, {"atoms": "Si3–N2", "group": "NH(Si)", "length_ang": 1.694, "bond_order": 0.85, "charge": -1.18, "hydrogen_bonds_accepted": 0, "angle_from_the_leaving_atom": 100}, {"atoms": "Si3–N4", "group": "NH(Si)", "length_ang": 1.695, "bond_order": 0.82, "charge": -1.18, "hydrogen_bonds_accepted": 0, "angle_from_the_leaving_atom": 103}, {"atoms": "Si3–N6", "group": "NH(Si)", "length_ang": 1.722, "bond_order": 0.78, "charge": -1.17, "hydrogen_bonds_accepted": 1, "angle_from_the_leaving_atom": 105}]}, {"point": "saddle 1", "what": "Between the two ends of its descents, Si3–O13 forms.", "unstable_mode_per_cm": "71i", "that_mode_mostly_changes": ["Si3–O13"], "free_energy_at_25_C_kJ_per_mol": {"ωB97M-V": 3.7, "PBE0-D3(BJ)": -1.6, "r²SCAN-D4": 1.1}, "energy_without_thermal_terms_by_ωB97M-V_kJ_per_mol": -105.1, "centre": "Si3", "centre's_charge": 1.73, "centre's_neighbours": [{"atoms": "Si3–N8", "group": "NH₃, which leaves", "length_ang": 1.904, "bond_order": 0.52, "charge": -0.76, "hydrogen_bonds_accepted": 0}, {"atoms": "Si3–N2", "group": "NH(Si)", "length_ang": 1.703, "bond_order": 0.84, "charge": -1.16, "hydrogen_bonds_accepted": 0, "angle_from_the_leaving_atom": 95}, {"atoms": "Si3–N4", "group": "NH(Si)", "length_ang": 1.704, "bond_order": 0.82, "charge": -1.17, "hydrogen_bonds_accepted": 0, "angle_from_the_leaving_atom": 99}, {"atoms": "Si3–N6", "group": "NH(Si)", "length_ang": 1.744, "bond_order": 0.73, "charge": -1.16, "hydrogen_bonds_accepted": 1, "angle_from_the_leaving_atom": 99}, {"atoms": "Si3–O13", "group": "O(P)", "length_ang": 2.38, "bond_order": 0.17, "charge": -0.98, "hydrogen_bonds_accepted": 1, "angle_from_the_leaving_atom": 173}]}, {"point": "intermediate 1", "what": "an adduct", "molecules": "Si₄H₁₇PN₄O₄ + H₃O⁺ + 3 H₂O", "free_energy_at_25_C_kJ_per_mol": {"PBE0-D3(BJ)": -19.0, "r²SCAN-D4": -16.6}, "energy_without_thermal_terms_by_ωB97M-V_kJ_per_mol": -116.2, "centre": "Si3", "centre's_charge": 1.7, "centre's_neighbours": [{"atoms": "Si3–N8", "group": "NH₃, which leaves", "length_ang": 2.033, "bond_order": 0.41, "charge": -0.76, "hydrogen_bonds_accepted": 0}, {"atoms": "Si3–N2", "group": "NH(Si)", "length_ang": 1.749, "bond_order": 0.76, "charge": -1.15, "hydrogen_bonds_accepted": 1, "angle_from_the_leaving_atom": 90}, {"atoms": "Si3–N4", "group": "NH(Si)", "length_ang": 1.782, "bond_order": 0.68, "charge": -1.14, "hydrogen_bonds_accepted": 1, "angle_from_the_leaving_atom": 89}, {"atoms": "Si3–N6", "group": "NH(Si)", "length_ang": 1.721, "bond_order": 0.8, "charge": -1.16, "hydrogen_bonds_accepted": 0, "angle_from_the_leaving_atom": 89}, {"atoms": "Si3–O13", "group": "O(P)", "length_ang": 1.822, "bond_order": 0.47, "charge": -0.97, "hydrogen_bonds_accepted": 0, "angle_from_the_leaving_atom": 177}]}, {"point": "saddle 2", "what": "Between the two ends of its descents, H33 moves from O11 to N4.", "unstable_mode_per_cm": "722i", "that_mode_mostly_changes": ["N4–H33", "O11–H33"], "free_energy_at_25_C_kJ_per_mol": {"ωB97M-V": -7.0, "PBE0-D3(BJ)": -22.7, "r²SCAN-D4": -21.8}, "energy_without_thermal_terms_by_ωB97M-V_kJ_per_mol": -110.9, "centre": "Si3", "centre's_charge": 1.7, "centre's_neighbours": [{"atoms": "Si3–N8", "group": "NH₃, which leaves", "length_ang": 2.027, "bond_order": 0.42, "charge": -0.76, "hydrogen_bonds_accepted": 0}, {"atoms": "Si3–N2", "group": "NH(Si)", "length_ang": 1.747, "bond_order": 0.76, "charge": -1.15, "hydrogen_bonds_accepted": 1, "angle_from_the_leaving_atom": 90}, {"atoms": "Si3–N4", "group": "NH(Si)", "length_ang": 1.81, "bond_order": 0.63, "charge": -1.09, "hydrogen_bonds_accepted": 1, "angle_from_the_leaving_atom": 88}, {"atoms": "Si3–N6", "group": "NH(Si)", "length_ang": 1.718, "bond_order": 0.81, "charge": -1.16, "hydrogen_bonds_accepted": 0, "angle_from_the_leaving_atom": 89}, {"atoms": "Si3–O13", "group": "O(P)", "length_ang": 1.802, "bond_order": 0.49, "charge": -0.97, "hydrogen_bonds_accepted": 0, "angle_from_the_leaving_atom": 178}], "other_changing_bonds": [{"atoms": "N4–H33", "length_ang": 1.388, "bond_order": 0.34}, {"atoms": "O11–H33", "length_ang": 1.144, "bond_order": 0.49}]}, {"point": "intermediate 2", "what": "an adduct", "molecules": "Si₄H₁₈PN₄O₄⁺ + 4 H₂O", "free_energy_at_25_C_kJ_per_mol": {"PBE0-D3(BJ)": -42.0, "r²SCAN-D4": -39.6}, "energy_without_thermal_terms_by_ωB97M-V_kJ_per_mol": -153.9, "centre": "Si3", "centre's_charge": 1.72, "centre's_neighbours": [{"atoms": "Si3–N8", "group": "NH₃, which leaves", "length_ang": 2.011, "bond_order": 0.43, "charge": -0.77, "hydrogen_bonds_accepted": 0}, {"atoms": "Si3–N2", "group": "NH₂(Si)", "length_ang": 1.878, "bond_order": 0.53, "charge": -0.94, "hydrogen_bonds_accepted": 0, "angle_from_the_leaving_atom": 87}, {"atoms": "Si3–N4", "group": "NH(Si)", "length_ang": 1.711, "bond_order": 0.83, "charge": -1.17, "hydrogen_bonds_accepted": 0, "angle_from_the_leaving_atom": 91}, {"atoms": "Si3–N6", "group": "NH(Si)", "length_ang": 1.717, "bond_order": 0.81, "charge": -1.17, "hydrogen_bonds_accepted": 0, "angle_from_the_leaving_atom": 89}, {"atoms": "Si3–O13", "group": "O(P)", "length_ang": 1.776, "bond_order": 0.51, "charge": -0.97, "hydrogen_bonds_accepted": 0, "angle_from_the_leaving_atom": 174}]}, {"point": "saddle 3", "what": "Between the two ends of its descents, Si3–N8 breaks.", "unstable_mode_per_cm": "61i", "that_mode_mostly_changes": ["Si3–N8"], "free_energy_at_25_C_kJ_per_mol": {"ωB97M-V": -21.6, "PBE0-D3(BJ)": -24.5, "r²SCAN-D4": -22.3}, "energy_without_thermal_terms_by_ωB97M-V_kJ_per_mol": -118.4, "centre": "Si3", "centre's_charge": 1.79, "centre's_neighbours": [{"atoms": "Si3–N8", "group": "NH₃, which leaves", "length_ang": 2.921, "bond_order": 0.09, "charge": -0.87, "hydrogen_bonds_accepted": 0}, {"atoms": "Si3–N2", "group": "NH₂(Si)", "length_ang": 1.824, "bond_order": 0.58, "charge": -0.95, "hydrogen_bonds_accepted": 0, "angle_from_the_leaving_atom": 73}, {"atoms": "Si3–N4", "group": "NH(Si)", "length_ang": 1.692, "bond_order": 0.82, "charge": -1.18, "hydrogen_bonds_accepted": 0, "angle_from_the_leaving_atom": 78}, {"atoms": "Si3–N6", "group": "NH(Si)", "length_ang": 1.688, "bond_order": 0.85, "charge": -1.17, "hydrogen_bonds_accepted": 0, "angle_from_the_leaving_atom": 78}, {"atoms": "Si3–O13", "group": "O(P)", "length_ang": 1.657, "bond_order": 0.66, "charge": -0.96, "hydrogen_bonds_accepted": 0, "angle_from_the_leaving_atom": 173}], "other_imaginary_modes_counted_as_real_per_cm": ["44i"]}, {"point": "the products' complex", "molecules": "Si₄H₁₄PN₃O₄ + NH₄⁺ + 4 H₂O", "free_energy_at_25_C_kJ_per_mol": {"ωB97M-V": -80.2, "PBE0-D3(BJ)": -85.3, "r²SCAN-D4": -81.2}, "energy_without_thermal_terms_by_ωB97M-V_kJ_per_mol": -175.4, "centre": "Si3", "centre's_charge": 1.79, "centre's_neighbours": [{"atoms": "Si3–N8", "group": "NH₄, which leaves", "length_ang": 3.684, "bond_order": 0, "charge": -0.6, "hydrogen_bonds_accepted": 0}, {"atoms": "Si3–N2", "group": "NH(Si)", "length_ang": 1.708, "bond_order": 0.78, "charge": -1.19, "hydrogen_bonds_accepted": 1}, {"atoms": "Si3–N4", "group": "NH(Si)", "length_ang": 1.704, "bond_order": 0.79, "charge": -1.19, "hydrogen_bonds_accepted": 0}, {"atoms": "Si3–N6", "group": "NH(Si)", "length_ang": 1.705, "bond_order": 0.8, "charge": -1.19, "hydrogen_bonds_accepted": 0}, {"atoms": "Si3–O13", "group": "O(P)", "length_ang": 1.67, "bond_order": 0.64, "charge": -0.97, "hydrogen_bonds_accepted": 0}], "imaginary_modes_counted_as_real_per_cm": ["27i"]}], "ways_into_side_wells": [{"from": "intermediate 2", "to": "an adduct", "point": "saddle 4", "what": "Between the two ends of its descents, H26 moves from O17 to N6, H40 moves from O13 to O16 and H43 moves from O16 to O17.", "unstable_mode_per_cm": "847i", "that_mode_mostly_changes": ["N6–H26", "O17–H26"], "free_energy_at_25_C_kJ_per_mol": {"ωB97M-V": -1.1, "PBE0-D3(BJ)": -16.5, "r²SCAN-D4": -13.8}, "energy_without_thermal_terms_by_ωB97M-V_kJ_per_mol": -109.5, "centre": "Si3", "centre's_charge": 1.73, "centre's_neighbours": [{"atoms": "Si3–N8", "group": "NH₃, which leaves", "length_ang": 1.955, "bond_order": 0.48, "charge": -0.76, "hydrogen_bonds_accepted": 0}, {"atoms": "Si3–N2", "group": "NH₂(Si)", "length_ang": 1.997, "bond_order": 0.44, "charge": -0.92, "hydrogen_bonds_accepted": 0, "angle_from_the_leaving_atom": 175}, {"atoms": "Si3–N4", "group": "NH(Si)", "length_ang": 1.712, "bond_order": 0.83, "charge": -1.16, "hydrogen_bonds_accepted": 0, "angle_from_the_leaving_atom": 91}, {"atoms": "Si3–N6", "group": "NH(Si)", "length_ang": 1.796, "bond_order": 0.65, "charge": -1.06, "hydrogen_bonds_accepted": 1, "angle_from_the_leaving_atom": 91}, {"atoms": "Si3–O12", "group": "O(P)", "length_ang": 1.659, "bond_order": 0.68, "charge": -0.97, "hydrogen_bonds_accepted": 0, "angle_from_the_leaving_atom": 90}], "other_changing_bonds": [{"atoms": "N6–H26", "length_ang": 1.344, "bond_order": 0.38}, {"atoms": "O16–H43", "length_ang": 1.51, "bond_order": 0.2}, {"atoms": "O17–H26", "length_ang": 1.18, "bond_order": 0.46}, {"atoms": "O17–H43", "length_ang": 1.037, "bond_order": 0.63}]}, {"from": "an adduct", "to": "an adduct", "point": "saddle 5", "what": "Between the two ends of its descents, Si3–O15 forms.", "unstable_mode_per_cm": "47i", "that_mode_mostly_changes": ["Si3–O15"], "free_energy_at_25_C_kJ_per_mol": {"ωB97M-V": -3.9, "PBE0-D3(BJ)": -6.4, "r²SCAN-D4": -4.3}, "energy_without_thermal_terms_by_ωB97M-V_kJ_per_mol": -127.2, "centre": "Si3", "centre's_charge": 1.72, "centre's_neighbours": [{"atoms": "Si3–N8", "group": "NH₃, which leaves", "length_ang": 1.949, "bond_order": 0.49, "charge": -0.76, "hydrogen_bonds_accepted": 0}, {"atoms": "Si3–N2", "group": "NH₂(Si)", "length_ang": 1.893, "bond_order": 0.55, "charge": -0.92, "hydrogen_bonds_accepted": 0, "angle_from_the_leaving_atom": 86}, {"atoms": "Si3–N4", "group": "NH(Si)", "length_ang": 1.711, "bond_order": 0.8, "charge": -1.17, "hydrogen_bonds_accepted": 0, "angle_from_the_leaving_atom": 94}, {"atoms": "Si3–N6", "group": "NH₂(Si)", "length_ang": 1.884, "bond_order": 0.56, "charge": -0.93, "hydrogen_bonds_accepted": 0, "angle_from_the_leaving_atom": 86}, {"atoms": "Si3–O12", "group": "O(P)", "length_ang": 1.696, "bond_order": 0.62, "charge": -0.98, "hydrogen_bonds_accepted": 0, "angle_from_the_leaving_atom": 169}, {"atoms": "Si3–O15", "group": "OH₂", "length_ang": 2.841, "bond_order": 0.08, "charge": -0.79, "hydrogen_bonds_accepted": 0, "angle_from_the_leaving_atom": 76}]}, {"from": "an adduct", "to": "an adduct", "point": "saddle 6", "what": "Between the two ends of its descents, H38 moves from O15 to O17.", "unstable_mode_per_cm": "682i", "that_mode_mostly_changes": ["O15–H38", "O17–H38"], "free_energy_at_25_C_kJ_per_mol": {"ωB97M-V": -29.8, "PBE0-D3(BJ)": -33.9, "r²SCAN-D4": -36.2}, "energy_without_thermal_terms_by_ωB97M-V_kJ_per_mol": -156.9, "centre": "Si3", "centre's_charge": 1.69, "centre's_neighbours": [{"atoms": "Si3–N8", "group": "NH₃, which leaves", "length_ang": 1.969, "bond_order": 0.46, "charge": -0.75, "hydrogen_bonds_accepted": 0}, {"atoms": "Si3–N2", "group": "NH₂(Si)", "length_ang": 1.986, "bond_order": 0.45, "charge": -0.92, "hydrogen_bonds_accepted": 0, "angle_from_the_leaving_atom": 88}, {"atoms": "Si3–N4", "group": "NH(Si)", "length_ang": 1.778, "bond_order": 0.68, "charge": -1.17, "hydrogen_bonds_accepted": 0, "angle_from_the_leaving_atom": 92}, {"atoms": "Si3–N6", "group": "NH₂(Si)", "length_ang": 1.954, "bond_order": 0.47, "charge": -0.92, "hydrogen_bonds_accepted": 0, "angle_from_the_leaving_atom": 173}, {"atoms": "Si3–O12", "group": "O(P)", "length_ang": 1.742, "bond_order": 0.56, "charge": -0.98, "hydrogen_bonds_accepted": 0, "angle_from_the_leaving_atom": 90}, {"atoms": "Si3–O15", "group": "OH", "length_ang": 1.798, "bond_order": 0.52, "charge": -0.77, "hydrogen_bonds_accepted": 1, "angle_from_the_leaving_atom": 87}], "other_changing_bonds": [{"atoms": "O15–H38", "length_ang": 1.221, "bond_order": 0.41}, {"atoms": "O17–H38", "length_ang": 1.201, "bond_order": 0.43}]}], "net_reaction": {"about": "That bond's reaction with the neutral reagent, between separate molecules in the continuum with no explicit water, each at 1 mol/L but for water, which is pure. Against eight measured equilibria, ωB97M-V's net reactions are 28 kJ/mol (109%) too favourable for the four in which HF replaces a borate's OH, and 6 (47%) off on average for the rest.", "smiles": "N[Si](N[SiH3])(N[SiH3])N[SiH3] + O=P(O)(O)O >> N + O=P(O)(O)O[Si](N[SiH3])(N[SiH3])N[SiH3]", "free_energy_at_25_C_kJ_per_mol": {"ωB97M-V": -46.8, "PBE0-D3(BJ)": -50.1, "r²SCAN-D4": -50.5, "CCSD(T)": -49.1}, "energy_without_thermal_terms_by_ωB97M-V_kJ_per_mol": -61.5}, "other_saddles_or_held_points": {"about": "These are the structures' own B3LYP-D4 energies, with no thermal terms, above the reactants' complex. None is on the paths above.", "list": [{"between": ["the products' complex", "an adduct"], "is_a_saddle": true, "energy_kJ_per_mol": -12.4, "changing_bonds_ang": ["Si–N 2.81"]}, {"between": ["the reactants' complex", "intermediate 2"], "is_a_saddle": true, "energy_kJ_per_mol": 23.6, "changing_bonds_ang": ["Si–O 2.41", "O–H 1.02"]}]}, "starts_in_the_search": 9198, "series": ["Si–NH₂, with NH₂ or NHSiH₃ on the centre, in which what changes is the number of NHSiH₃ groups on the centre", "Si(NHSiH₃)₃–NH₂ with each etchant"], "structures_ang": {"the separate cluster": ["N -1.683 1.967 0.838", "Si -0.598 0.756 0.290", "N 0.693 1.296 -0.725", "Si 1.184 0.576 -2.216", "N 0.126 0.011 1.661", "Si 1.791 -0.418 1.836", "N -1.451 -0.433 -0.621", "Si -1.485 -2.130 -0.303", "H -1.323 2.717 1.427", "H -2.371 2.342 0.186", "H 1.184 2.150 -0.459", "H 2.419 1.266 -2.667", "H 1.474 -0.873 -2.068", "H 0.166 0.707 -3.294", "H -0.473 -0.176 2.466", "H 2.691 0.764 1.925", "H 2.274 -1.250 0.705", "H 1.926 -1.196 3.094", "H -2.026 -0.116 -1.403", "H -2.265 -2.776 -1.390", "H -2.129 -2.464 0.996", "H -0.123 -2.722 -0.276"], "the reactants' complex": ["Si 1.439 -2.348 -1.818", "N 1.237 -2.349 -0.089", "Si 1.199 -1.126 1.082", "N -0.249 -0.423 1.615", "Si -1.219 -0.445 3.051", "N 2.383 0.099 0.830", "Si 2.438 1.528 1.867", "N 1.778 -2.073 2.583", "O 0.424 1.272 -3.445", "P 0.410 1.376 -1.886", "O 1.935 1.572 -1.531", "O -0.345 2.707 -1.569", "O -0.153 0.194 -1.171", "O -2.665 -0.421 -1.855", "O -1.934 0.651 -4.310", "O -3.569 1.041 0.320", "O -1.580 2.838 0.652", "H 2.280 -1.203 -2.220", "H 2.139 -3.611 -2.168", "H 0.161 -2.330 -2.568", "H 0.976 -3.270 0.274", "H -0.672 0.091 0.833", "H -1.464 0.935 3.536", "H -0.488 -1.211 4.087", "H -2.536 -1.085 2.804", "H 3.308 -0.255 0.567", "H 3.745 2.180 1.629", "H 2.307 1.160 3.299", "H 1.331 2.436 1.501", "H 1.170 -2.868 2.828", "H 1.862 -1.503 3.435", "H 2.711 -2.474 2.415", "H 2.190 1.001 -0.751", "H -0.818 2.754 -0.650", "H -3.325 0.453 -0.434", "H -2.844 -1.374 -1.847", "H -1.719 -0.319 -1.572", "H -1.917 -0.027 -5.003", "H -0.489 1.042 -3.850", "H -3.840 0.444 1.034", "H -2.315 0.205 -3.514", "H -0.988 2.595 1.380", "H -2.290 2.142 0.628"], "saddle 1": ["Si 1.131 -2.330 -1.991", "N 1.211 -2.233 -0.257", "Si 1.083 -0.954 0.860", "N -0.351 -0.322 1.531", "Si -1.265 -0.503 2.993", "N 2.353 0.239 0.824", "Si 2.361 1.585 1.961", "N 1.675 -1.970 2.357", "O 0.546 1.152 -3.382", "P 0.605 1.313 -1.836", "O 2.124 1.589 -1.543", "O -0.234 2.580 -1.510", "O 0.157 0.103 -1.061", "O -2.456 -0.489 -1.628", "O -1.807 0.471 -4.146", "O -3.565 1.103 0.318", "O -1.539 2.835 0.629", "H 2.019 -1.357 -2.663", "H 1.634 -3.695 -2.307", "H -0.234 -2.225 -2.555", "H 1.448 -3.134 0.160", "H -0.841 0.260 0.849", "H -1.734 0.830 3.443", "H -0.399 -1.104 4.034", "H -2.455 -1.373 2.808", "H 3.281 -0.176 0.690", "H 3.698 2.217 1.879", "H 2.106 1.137 3.353", "H 1.312 2.550 1.567", "H 1.085 -2.786 2.569", "H 1.741 -1.431 3.229", "H 2.618 -2.343 2.188", "H 2.377 1.098 -0.695", "H -0.731 2.644 -0.595", "H -3.238 0.454 -0.351", "H -2.650 -1.438 -1.591", "H -1.510 -0.400 -1.361", "H -1.789 -0.246 -4.799", "H -0.383 0.894 -3.746", "H -3.922 0.572 1.046", "H -2.162 0.063 -3.317", "H -1.015 2.649 1.423", "H -2.284 2.174 0.623"], "intermediate 1": ["Si -0.855 3.107 -1.965", "N -0.406 1.590 -1.226", "Si -0.723 0.968 0.378", "N 0.708 0.438 1.300", "Si 0.518 -0.180 2.933", "N -2.258 0.894 1.152", "Si -3.431 -0.381 1.068", "N -0.475 2.837 1.138", "O -0.766 -3.180 -0.736", "P -0.119 -1.773 -0.929", "O 1.233 -1.750 -0.100", "O 0.113 -1.539 -2.389", "O -1.017 -0.716 -0.253", "O 3.664 -2.187 -1.431", "O 2.400 -0.608 -3.028", "O 2.426 1.574 -1.687", "O -1.171 -3.955 1.701", "H 0.027 4.196 -1.479", "H -0.695 2.947 -3.428", "H -2.256 3.495 -1.657", "H -0.487 0.842 -1.920", "H 1.491 1.097 1.243", "H -0.081 0.819 3.855", "H 1.861 -0.554 3.436", "H -0.356 -1.371 2.878", "H -2.572 1.703 1.684", "H -4.608 0.104 1.838", "H -3.883 -0.686 -0.311", "H -2.979 -1.645 1.699", "H -1.209 3.515 0.902", "H 0.418 3.267 0.876", "H -0.925 -3.474 0.227", "H 1.232 -0.903 0.490", "H 1.452 -0.962 -2.842", "H 3.800 -3.099 -1.734", "H 2.884 -2.220 -0.835", "H -0.472 2.796 2.163", "H 3.002 -1.249 -2.507", "H 2.455 0.289 -2.523", "H 1.476 1.627 -1.411", "H 2.924 1.445 -0.865", "H -1.918 -3.436 2.046", "H -0.417 -3.684 2.250"], "saddle 2": ["Si -0.847 3.165 -1.962", "N -0.425 1.623 -1.255", "Si -0.743 0.960 0.329", "N 0.709 0.374 1.236", "Si 0.487 -0.173 2.910", "N -2.257 0.889 1.140", "Si -3.427 -0.392 1.070", "N -0.436 2.791 1.142", "O -0.812 -3.165 -0.743", "P -0.121 -1.774 -0.943", "O 1.182 -1.717 -0.079", "O 0.130 -1.580 -2.410", "O -1.048 -0.689 -0.330", "O 3.620 -2.141 -1.296", "O 2.415 -0.647 -3.016", "O 2.409 1.586 -1.749", "O -1.206 -3.980 1.694", "H 0.046 4.227 -1.438", "H -0.676 3.038 -3.426", "H -2.246 3.563 -1.656", "H -0.526 0.892 -1.964", "H 1.502 1.024 1.173", "H -0.057 0.914 3.758", "H 1.813 -0.589 3.419", "H -0.447 -1.316 2.885", "H -2.560 1.695 1.683", "H -4.577 0.072 1.890", "H -3.925 -0.668 -0.300", "H -2.940 -1.663 1.656", "H -1.166 3.483 0.938", "H 0.457 3.217 0.870", "H -0.958 -3.461 0.217", "H 1.110 -0.768 0.557", "H 1.460 -1.005 -2.839", "H 3.766 -3.066 -1.547", "H 2.804 -2.140 -0.742", "H -0.413 2.732 2.166", "H 3.004 -1.259 -2.449", "H 2.452 0.268 -2.547", "H 1.464 1.640 -1.463", "H 2.920 1.494 -0.929", "H -1.564 -3.242 2.216", "H -0.371 -4.211 2.132"], "intermediate 2": ["Si -3.214 -1.553 -0.031", "N -2.075 -0.482 0.917", "Si -1.020 0.711 -0.078", "N 0.297 1.407 0.764", "Si 0.597 2.830 1.703", "N -1.609 0.995 -1.666", "Si -1.057 0.264 -3.144", "N -2.247 2.162 0.583", "O 0.646 -2.923 0.178", "P 1.147 -1.576 -0.461", "O 1.653 -2.060 -1.853", "O 2.191 -0.879 0.362", "O -0.095 -0.678 -0.683", "O -0.432 -2.234 2.461", "O 3.694 1.043 -0.886", "O 1.752 -0.802 3.080", "O 3.187 -0.437 -3.102", "H -2.418 -2.270 -1.038", "H -4.225 -0.660 -0.624", "H -3.808 -2.470 0.962", "H -2.629 0.001 1.637", "H 2.023 -0.814 2.131", "H 0.296 4.070 0.938", "H -0.240 2.872 2.932", "H 2.028 2.818 2.082", "H -2.280 1.746 -1.812", "H -1.363 -1.183 -3.236", "H -1.791 0.961 -4.233", "H 0.395 0.452 -3.375", "H -2.005 3.079 0.191", "H -3.220 1.998 0.298", "H 0.206 -2.794 1.077", "H 1.142 0.833 0.689", "H 4.613 1.009 -0.579", "H 0.337 -1.750 2.868", "H -0.781 -2.844 3.128", "H -2.278 2.278 1.603", "H 3.446 0.191 -2.376", "H 3.210 0.380 -0.338", "H -1.448 -1.104 1.482", "H 2.455 -1.272 3.553", "H 2.255 -1.404 -2.373", "H 2.665 0.092 -3.726"], "saddle 3": ["Si -0.424 1.739 2.292", "N -1.316 0.636 1.131", "Si -0.697 0.621 -0.585", "N 0.086 2.077 -0.944", "Si 1.789 2.292 -1.253", "N -1.841 -0.124 -1.578", "Si -1.582 -0.914 -3.108", "N -2.899 2.538 -0.497", "O 0.259 -2.826 -0.993", "P 1.193 -1.826 -0.252", "O 2.504 -1.896 -1.080", "O 1.350 -2.081 1.211", "O 0.623 -0.375 -0.479", "O -1.123 -1.894 2.323", "O 3.341 -0.557 2.375", "O -1.972 -3.299 0.152", "O 4.485 -0.659 -0.078", "H -0.900 1.354 3.634", "H -0.793 3.120 1.943", "H 1.008 1.456 2.106", "H -1.313 -0.334 1.546", "H -2.675 -2.803 -0.296", "H 2.604 1.971 -0.058", "H 2.263 1.447 -2.376", "H 1.974 3.720 -1.605", "H -2.815 0.103 -1.371", "H -2.034 -2.326 -3.080", "H -2.343 -0.212 -4.172", "H -0.135 -0.850 -3.409", "H -2.914 2.824 -1.479", "H -3.847 2.214 -0.288", "H -0.652 -3.029 -0.547", "H -0.496 2.897 -1.105", "H 4.161 -0.508 0.850", "H -0.163 -2.036 2.134", "H -1.249 -2.013 3.277", "H -2.767 3.394 0.048", "H 2.973 0.312 2.601", "H 2.569 -1.084 2.059", "H -2.305 0.920 1.100", "H -1.838 -2.840 1.018", "H 3.318 -1.376 -0.701", "H 4.594 0.224 -0.465"], "the products' complex": ["Si 2.736 -0.261 1.757", "N 1.316 0.193 0.861", "Si 0.618 -0.735 -0.392", "N 0.933 -2.390 -0.135", "Si 1.872 -3.427 -1.161", "N 1.142 -0.284 -1.950", "Si 2.507 0.649 -2.464", "N -1.190 0.180 2.684", "O -2.626 1.247 -1.153", "P -2.310 -0.297 -1.141", "O -2.196 -0.809 -2.522", "O -3.444 -0.978 -0.294", "O -1.025 -0.468 -0.261", "O -2.141 2.374 1.127", "O -0.586 2.971 -2.232", "O -2.637 -2.190 1.879", "O 0.349 2.994 0.335", "H 3.229 0.952 2.452", "H 3.813 -0.794 0.884", "H 2.412 -1.303 2.763", "H -0.251 0.113 2.253", "H 0.517 -2.833 0.686", "H 3.215 -2.852 -1.422", "H 2.021 -4.727 -0.462", "H 1.224 -3.663 -2.477", "H 0.560 -0.638 -2.714", "H 3.435 -0.156 -3.299", "H 2.072 1.813 -3.282", "H 3.224 1.133 -1.265", "H -1.716 -0.694 2.492", "H -1.677 0.989 2.246", "H 1.139 1.206 0.791", "H -1.235 2.738 0.929", "H -2.537 1.709 -0.249", "H -2.055 -2.943 1.686", "H -2.686 3.121 1.418", "H -1.103 0.325 3.695", "H -1.305 2.333 -2.055", "H -0.031 2.546 -2.904", "H -3.153 -1.470 0.538", "H -3.346 -2.547 2.438", "H 0.778 3.835 0.552", "H 0.141 3.040 -0.632"], "saddle 4": ["Si 2.115 -1.963 0.720", "N 1.775 -0.169 0.747", "Si -0.114 0.372 0.389", "N 0.337 1.995 0.083", "Si 1.784 2.942 0.294", "N -0.602 -0.099 2.053", "Si -1.048 1.199 3.211", "N -1.974 0.763 -0.069", "O 0.739 -1.496 -2.955", "P -0.619 -1.298 -2.159", "O -1.414 -0.142 -2.707", "O -0.125 -0.895 -0.682", "O -1.292 -2.633 -2.065", "O -0.121 2.164 -3.310", "O 2.164 0.701 -3.125", "O -1.721 -3.691 0.335", "O -2.438 -1.824 1.911", "H 0.987 -2.635 1.391", "H 2.297 -2.371 -0.679", "H 3.361 -2.145 1.495", "H 2.359 0.236 0.002", "H -0.415 2.578 -0.287", "H 2.889 2.428 -0.558", "H 2.256 2.898 1.700", "H 1.454 4.331 -0.093", "H -1.584 -1.015 1.996", "H -2.109 2.009 2.579", "H 0.139 2.026 3.511", "H -1.543 0.527 4.430", "H -2.045 0.780 -1.101", "H -2.625 0.031 0.233", "H 2.142 0.236 1.619", "H -0.323 2.402 -4.227", "H 1.316 -0.668 -3.013", "H -0.655 1.348 -3.127", "H 0.113 -0.670 2.517", "H -2.348 1.647 0.288", "H 2.636 0.914 -2.304", "H 1.420 1.356 -3.182", "H -1.537 -3.303 -0.569", "H -0.878 -4.069 0.630", "H -2.616 -2.201 2.789", "H -2.136 -2.596 1.289"], "saddle 5": ["Si -0.146 -2.650 -1.295", "N 1.111 -1.494 -0.641", "Si 0.774 0.356 -0.862", "N -0.399 0.595 -2.084", "Si -2.128 0.753 -1.924", "N 1.425 2.025 -0.279", "Si 0.726 3.506 -1.084", "N 2.278 0.346 -2.102", "O -0.499 -0.439 2.844", "P -0.559 0.767 1.936", "O -2.027 1.361 1.905", "O -0.305 0.270 0.444", "O 0.390 1.897 2.226", "O 1.551 -1.980 2.107", "O 3.035 -0.057 0.810", "O -3.949 -0.410 1.607", "O -2.316 -2.414 2.452", "H 0.376 -3.994 -0.975", "H -1.400 -2.364 -0.583", "H -0.238 -2.432 -2.749", "H 2.024 -1.786 -1.014", "H -0.081 0.625 -3.052", "H -2.512 1.888 -1.056", "H -2.763 -0.473 -1.389", "H -2.641 0.997 -3.295", "H 1.185 2.099 0.750", "H 1.426 4.651 -0.468", "H 1.020 3.401 -2.525", "H -0.713 3.514 -0.785", "H 3.171 0.189 -1.618", "H 2.382 1.223 -2.627", "H 0.782 -1.494 2.508", "H -2.774 0.690 1.799", "H 2.450 2.082 -0.307", "H 2.199 -0.388 -2.816", "H 1.571 -2.866 2.497", "H -1.598 -1.744 2.590", "H 3.383 0.666 1.352", "H 2.741 -0.734 1.456", "H -3.471 -1.228 1.902", "H -4.665 -0.285 2.248", "H -2.013 -2.963 1.713", "H 1.196 -1.708 0.383"], "saddle 6": ["Si 2.556 -1.192 -1.909", "N 0.911 -0.520 -2.301", "Si -0.348 -0.140 -0.814", "N -1.632 0.241 -1.983", "Si -3.319 0.323 -1.628", "N 0.314 1.697 -0.740", "Si -0.483 2.910 -1.820", "N -0.808 -2.055 -0.806", "O -1.365 -0.452 2.945", "P -1.430 0.693 1.974", "O -2.838 1.461 2.126", "O -1.458 0.146 0.497", "O -0.382 1.777 2.093", "O 0.558 -2.241 2.263", "O 1.014 -0.565 0.280", "O 2.710 -1.004 3.687", "O 2.090 0.891 1.876", "H 3.188 -1.437 -3.227", "H 3.316 -0.169 -1.172", "H 2.384 -2.467 -1.194", "H 0.447 -1.162 -2.959", "H -1.438 0.104 -2.974", "H -3.706 1.502 -0.818", "H -3.845 -0.884 -0.933", "H -4.026 0.424 -2.935", "H 0.157 1.992 0.246", "H 0.272 4.166 -1.588", "H -0.307 2.494 -3.223", "H -1.881 3.097 -1.405", "H -1.122 -2.380 -1.725", "H -1.601 -2.197 -0.173", "H -0.183 -1.666 2.589", "H -3.608 0.870 2.146", "H 1.333 1.759 -0.852", "H -0.079 -2.706 -0.496", "H 1.321 -1.976 2.817", "H 1.243 1.330 2.185", "H 1.620 0.197 1.017", "H 0.844 -1.308 0.937", "H 2.559 -0.795 4.623", "H 3.617 -1.348 3.648", "H 2.369 0.264 2.598", "H 1.034 0.326 -2.874"]}, "run_times": ["search by a learned potential (OrbMol-v2) plus a model of solvation (43 atoms): 1,641 s on 32 vCPUs (Intel Xeon).", "convergence of saddles, with the descents to their ends, by B3LYP-D4 in C-PCM water, in PySCF, 8 runs (43 atoms): 1,657 to 2,952 s each on 16 vCPUs (AMD EPYC, Intel Xeon).", "relaxation of the lowest candidates by B3LYP-D4 in C-PCM water, in PySCF, 8 runs (26 to 43 atoms): 603 to 2,728 s each on 16 vCPUs (AMD EPYC, Intel Xeon).", "vibrations by B3LYP-D4 in C-PCM water, in PySCF, 24 runs (26 to 43 atoms): 641 to 3,332 s each on 32 vCPUs (AMD EPYC, Intel Xeon).", "def2-TZVPD single points in PySCF, in four functionals in SMD water, and in ωB97M-V also in C-PCM and a vacuum, 14 runs (43 atoms): 959 to 1,816 s each on 16 vCPUs (AMD EPYC, Intel Xeon).", "search by a learned potential (OrbMol-v2) plus a model of solvation, 6 runs (21 to 26 atoms): 205 to 1,065 s each on 16 vCPUs (AMD EPYC, Intel Xeon).", "relaxation of the lowest candidates by B3LYP-D4 in C-PCM water, in PySCF, 3 runs (21 to 22 atoms): 169 to 413 s each on 8 vCPUs (AMD EPYC).", "vibrations by B3LYP-D4 in C-PCM water, in PySCF, 3 runs (21 to 22 atoms): 319 to 444 s each on 16 vCPUs (AMD EPYC, Intel Xeon).", "def2-TZVPD single points in PySCF, in four functionals in SMD water, and in ωB97M-V also in C-PCM and a vacuum, 7 runs (4 to 26 atoms): 14 to 1,181 s each on 4 vCPUs (AMD EPYC, Intel Xeon).", "search by a learned potential (OrbMol-v2) plus a model of solvation, 2 runs (4 to 8 atoms): 14 to 161 s each on 4 vCPUs (AMD EPYC).", "relaxation of the lowest candidates by B3LYP-D4 in C-PCM water, in PySCF, 2 runs (4 to 8 atoms): 19 to 66 s each on 4 vCPUs (AMD EPYC, Intel Xeon).", "vibrations by B3LYP-D4 in C-PCM water, in PySCF, 2 runs (4 to 8 atoms): 12 to 79 s each on 4 vCPUs (AMD EPYC)."]}